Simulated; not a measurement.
{"formula": "Sc3Cu", "space_group": "Immm", "property": "optical response and colour of a metal", "method": {"name": "r²SCAN", "program": "dft", "known_error": "In our tests on 21 metals, its reflectance near 633 nm missed the measured one by 4 percentage points in the median, but by 19 to 28 in copper, TiN and AuAl₂, and in an earlier test by 38 in VN."}, "notes": ["The spectrum is that of independent particles, without local fields or spin–orbit coupling. The free electrons' damping isn't calculated, but taken as 0.1 eV. The transitions between bands are smeared by 0.1 eV, and their lifetimes, which would smooth peaks and dips, are left out.", "A reflectance is a flat surface's at normal incidence, and the colour is that of its mirror reflection in daylight. They and ε are means over polarisations. The film is free-standing and has that mean ε, and the sunlight is AM1.5G. The sphere is far smaller than the wavelength, and a value for a range is a mean over photon energy.", "r²SCAN puts the filled d bands of Cu too high, so any transitions from them begin too low, in a true metal by some tenths of an eV.", "The lowest plasmon is taken as the first energy at which ε₁ rises through zero with an ε₂ under 2, or under 5 if that zero is sharp. The strongest peak of energy loss can lie far higher. Over 8 eV ε₁ often grazes zero, so the plasmon can be many eV wide, and another zero could have counted. Its energy hasn't been tested against measurement."], "structure": {"cell": {"a": 3.375, "b": 4.824, "c": 10.222}, "sites": [["Sc", "2a", 0, 0, 0], ["Sc", "4j", 0.5, 0, 0.2923], ["Cu", "2c", 0.5, 0.5, 0]], "relaxed_in": "r²SCAN", "starting_structure": "a calculated one from the Alexandria database"}, "values": {"unscreened_plasma_energy_of_free_electrons_eV": 3.28, "least_unscreened_plasma_energy_over_polarisations_eV": 2.94, "polarisation_of_plasmon_and_onset": "along a", "lowest_plasmon_eV": 12.87, "interband_onset_eV": null, "reflectance_percent": {"450 nm": 44, "550 nm": 49, "633 nm": 47, "650 nm": 48}, "permittivity_at_633_nm": {"ε1": -0.68, "ε2": 13}, "interband_ε2": {"0.5 eV": 70, "0.75 eV": 44, "1 eV": 25, "1.25 eV": 17, "1.5 eV": 17, "2 eV": 13, "3 eV": 9.0, "5 eV": 5.2}, "plasmonic_quality_−ε1/ε2_at_633_nm": 0.05, "colour_CIELAB": {"L*": 75, "a*": -4, "b*": 4, "C*": 6}, "sunlight_absorbed_by_an_opaque_piece_percent": 44, "daylight_through_a_10_nm_film_percent": 32, "width_of_hyperbolic_range_eV": 0.0, "absorption_of_a_small_sphere_in_water_um2_per_um3": {"400 to 700 nm": 22, "700 to 1350 nm": 7.7}, "mean_interband_ε2_from_800_to_2500_nm": 31}, "ground_state": {"method": "r²SCAN", "program": "dft", "energy_above_hull_meV_per_atom": 72, "magnetic_order": "none"}, "notes_on_the_results": {"notes": ["The free electrons' plasma energy is 3.28 eV (3.8 along a, 2.9 along b and 3.0 along c). The plasmon is given for light polarised along a, where the crystal conducts best. That polarisation's ε₁ first rises through zero at 1.95 eV, but with an ε₂ of 11 that is too damped to count as a plasmon. The lowest zero that is sharp, or has little loss, is the plasmon at 12.87 eV.", "Up to 8 eV, the mean ε₂ of the transitions between bands has local peaks of 6.7 at 5.9 eV and 5.3 at 6.9 eV. For light polarised along a, the ε₂ of the transitions between bands is already over 1 at 0.3 eV, the lowest energy that is looked at, so no onset is given. A clear window, in which it stays under 1 just above the plasmon, is looked for only where the plasmon lies under 5 eV.", "At 633 nm, depending on the polarisation, it reflects 44% along a, 53% along b and 44% along c, a contrast of 9 points.", "The absorption of a small sphere of it in water has no strong, clear peak between 0.5 and 5 eV, but rises to 88 μm² per μm³ by 5 eV. The sphere's plasmon needs ε₁ near −3.5 and a small ε₂.", "From 2.81 eV to 4.02 eV, ε₁ is negative for one polarisation and positive for another, and that is the widest of several such stretches. But to count as hyperbolic it has to be larger in size than ε₂ in both, and no such range is 0.05 eV wide. Within that stretch it comes nearest at 3.52 eV, where ε is −0.35 + 8.9i along a, −4.1 + 10i along b and 1.6 + 7.5i along c.", "The remaining notes are on the crystal's structure and ground state.", "Another structure of this formula, one from Alexandria in space group Pnma, lies 52 meV per atom below the crystal."]}, "run_times": {"this_property": ["r²SCAN single point with independent-particle optics (4 atoms, 960 k-points, 480-point k-mesh for the optics, 67 bands, k·p interpolation between the k-points): 61 s on 4 vCPUs (Intel Xeon)."]}}